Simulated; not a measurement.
{"formula": "PtGeSeS2", "space_group": "C2/m", "property": "band gap under pressure", "method": {"name": "r²SCAN+rVV10, from cells of slightly less and more volume with the shape and atoms relaxed, at 0 K", "program": "dft", "known_error": "In our tests of r²SCAN on nine mostly stiff crystals without moments, the gap's dE/d ln V was on average 1.0 eV from the measured one and its dE/dP 7 meV per GPa, though a soft crystal's error per GPa can be many times that."}, "notes": ["Its molecules, chains or layers are only weakly bound to one another, so the modulus, and any slope per GPa, is rough.", "The slopes leave out spin–orbit coupling, which can change them.", "The remaining notes are on the crystal's structure and ground state.", "The gap in r²SCAN+rVV10 is typically 20 to 30% too narrow, by our tests."], "structure": {"cell": {"a": 14.471, "b": 3.525, "c": 9.417, "beta": 109.75}, "sites": [["Pt", "4i", 0.1224, 0, 0.4894], ["Ge", "4i", 0.4201, 0, 0.1913], ["Se", "4i", 0.4051, 0, 0.6986], ["S", "4i", 0.1271, 0, 0.9644], ["S", "4i", 0.3278, 0, 0.3407]], "relaxed_in": "r²SCAN+rVV10", "starting_structure": "a calculated one from the Open Quantum Materials Database"}, "values": {"gap_slope_with_pressure_meV_per_GPa": -44.9, "gap_slope_with_log_volume_eV": 1.07, "least_direct_gap_slope_with_log_volume_eV": 1.07, "hydrostatic_bulk_modulus_GPa": 23.8}, "ground_state": {"method": "r²SCAN+rVV10", "program": "dft", "energy_above_hull_meV_per_atom": 78, "band_gap_eV": 1.14, "band_gap_with_spin_orbit_eV": 1.08, "magnetic_order": "none"}, "notes_on_the_results": {"notes": ["With 2% less and more volume (steps of 0.02 in ln V), and the shape and atoms relaxed, the pressure changes by +0.53 and −0.42 GPa, which is a bulk modulus of 23.8 GPa. Each 1% of volume changes a by 0.49%, b by 0.05% and c by 0.51%, and the angles too.", "The r²SCAN+rVV10 gap changes by −22 meV when squeezed and by +21 meV when stretched, so dE/d ln V is 1.07 eV and dE/dP is −44.9 meV per GPa.", "The gap stays direct, so the least direct gap has nearly the same slope."]}, "run_times": {"this_property": ["r²SCAN+rVV10 relaxation in a fixed cell, 9 runs (10 atoms, 180 k-points): from 10 s (1 step) to 44 s (4 steps) on 16 vCPUs, summing to 3.4 min.", "r²SCAN+rVV10 single point with band energies, 3 runs (10 atoms, 60 k-points, bands at 50 k-points): 8 to 10 s each on 16 vCPUs (AMD EPYC), summing to 26 s.", "Together these used 61 vCPU-minutes."]}}